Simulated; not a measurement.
{"formula": "Ag2MgCoF6", "space_group": "P2_1/c", "property": "effective masses", "method": {"name": "r²SCAN+U without spin–orbit coupling or phonons, as the bare bands' conductivity masses, averaged over each edge's carriers at 300 K", "program": "The DFT code and BoltzTraP2 26.3.1"}, "notes": ["A carrier's mass is the harmonic mean over directions.", "The distance to the next band is the least at one k-point, among the states within 0.1 eV of the edge.", "The moments are held in their order, which a real crystal may have lost at 300 K. Another order, even of nearly the same energy, can halve or double a heavy mass.", "Values are capped at 50 mₑ. A heavier mass is only rough, and the interpolation's noise can make it far too light.", "These masses can depend strongly on the U, and with the same U two codes differed by a quarter in one of our tests. Real carriers in such a crystal may hop as small polarons, which are left out.", "Coordinates of k are in the reciprocal axes of the conventional cell.", "The remaining notes are on the crystal's structure and ground state.", "In our tests on five chlorides and bromides, the gap in r²SCAN with a U was up to 1.5 eV too narrow. We have tested no fluoride, whose gap may be several eV too narrow.", "r²SCAN+U can choose the wrong magnetic order, or give one to a crystal that really has none."], "caution": "Some of these results are doubtful; see the notes after them.", "values": {"electron_mass_mₑ": 0.49, "electron_masses_by_direction_mₑ": {"along a": 0.47, "along b": 0.49, "normal to the ab plane": 0.5}, "electron_density_of_states_mass_mₑ": 0.48, "effective_density_of_conduction_states_at_300_K_per_cm3": 8.4e+18, "conduction_bottom_at": "Γ", "distance_to_the_next_conduction_band_of_its_spin_eV": 1.57, "hole_mass_mₑ": 37, "hole_masses_by_direction_mₑ": {"along a": 16, "along b": "over 50", "normal to the ab plane": "over 50"}, "hole_density_of_states_mass_mₑ": 22, "effective_density_of_valence_states_at_300_K_per_cm3": 2.5e+21, "valence_top_at": "zone-boundary point k = (0, 0.5, 0.5)", "distance_to_the_next_valence_band_of_its_spin_eV": 0.0}, "structure": {"cell": {"a": 5.594, "b": 5.583, "c": 9.615, "beta": 125.43}, "sites": [["Ag", "4e", 0.2439, 0.0238, 0.7504], ["Mg", "2a", 0, 0, 0], ["Co", "2d", 0.5, 0, 0.5], ["F", "4e", 0.1757, 0.2273, 0.4563], ["F", "4e", 0.2296, 0.7223, 0.4594], ["F", "4e", 0.3263, 0.0149, 0.246]], "relaxed_in": "r²SCAN+U (U = 2.3 eV on Co)", "starting_structure": "a calculated one from the Alexandria database"}, "ground_state": {"method": "r²SCAN+U", "program": "dft", "energy_above_hull_meV_per_atom": 2, "magnetic_order": "antiferromagnetic", "kind_of_order_is_decided_in_this_method": false}, "notes_on_the_results": {"notes": ["Holes, whose edge lies at the zone-boundary point k = (0, 0.5, 0.5): 16.2 mₑ along a, 88 along b and 140 normal to the ab plane, with a harmonic mean of 37.5. Their density-of-states mass, with all bands and valleys, is 21.7 mₑ. At the edge's own wavevector, the next band of its spin lies 0.13 eV lower. Among the states within 0.1 eV of the edge, that vertical distance falls to zero.", "HSE06 puts the valence top at zone-boundary point k = (0.5, 0.5, −0.5), so the holes' masses may differ from these.", "The remaining notes are on the crystal's structure and ground state.", "The magnetic order is undecided, since the lowest states are too close to rank with confidence.", "The gap depends on the order: in r²SCAN+U and on the same k-points, another state, with a net moment of 3.0 μB per formula unit, has a gap that is 0.07 eV narrower."], "on_the_method": {"known_error": "We have no test on magnets or on bands as narrow as its holes', whose masses depend strongly on the functional and the U, and whose real carriers often hop as small polarons."}}, "run_times": {"this_property": ["r²SCAN+U single point with band energies, 5 runs (20 atoms, 150 k-points, spin-polarised): from 36 s (bands at 310 k-points) to 69 s (bands at 320 k-points) on 16 vCPUs (AMD EPYC), summing to 4.1 min.", "BoltzTraP2, band interpolation and Boltzmann transport (20 atoms, 22 bands, 642 irreducible k-points): 16 s on 4 vCPUs (AMD EPYC).", "Together these used 67 vCPU-minutes."]}}